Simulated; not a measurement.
{"series": "Guests making the same hops into vacancies of amorphous TiN, in which only the guest changes", "guest": "Au", "host": "amorphous TiN", "what": "One Au atom on a site of Ti, hopping into a vacancy of that site's element beside it. A real glass needn't diffuse by vacancies, which can close up, above all when it's warm.", "method": "Plane-wave PAW DFT in our DFT code, in neutral cells at the host's own lattice, with a Gaussian smearing of 0.1 eV and no vibrational terms. r²SCAN relaxed the atoms to about 0.025 eV/Å, and ran climbing-image elastic bands to 0.06, at the one k-point (¼, ¼, ¼) and without the program's default test that a top has only one unstable direction. Its energies are single points with a search for lower electronic states, on a shifted 2×2×2 mesh, with a smooth cutoff centred on 510 eV, and are extrapolated to no smearing. PBEsol and RPBE have the same structures, scaled to the host's volume in that functional, with no relaxation or search of their own, so a very low barrier can come out negative. They start from r²SCAN's state, or for a foreign guest from V to Ni afresh, with a moment on it.", "search": "The learned potential PET-MAD-S 1.6 tried 16 random vacancies, each with up to three of its nearest like atoms. 15 stayed open at both ends of a hop with a barrier, and each took its easiest such hop. r²SCAN ran 8 of them for the host's own atom, and these are among those that it confirmed. So they aren't a fair sample of all its sites, and probably favour that atom over a guest. A guest starts from that atom's band. The potential also relaxed three bowed paths for it, and r²SCAN ran the lowest that went another way, if that was about as low. Other neighbours' hops, and the vacancy's way back round the guest, weren't tried.", "definitions": "The substitution energy is that of exchanging a host atom for the guest, with both elements as reservoirs. It and the binding count from any lower state to which the host relaxed once its atom was put back (host_settled_by_eV). A vacancy's formation energy is against its own element too. The binding is positive where the guest makes the vacancy cheaper to form. The barrier is the path's top over its start. The activation over the host's own atom is the guest's barrier, less that atom's on the same hop and less the binding. An element's reference is its crystal, relaxed in each functional: face-centred cubic Au; hexagonal close-packed Ti. A rate is (kT/h) exp(−barrier/kT), with that prefactor assumed, for a guest that is already at the start. It ignores the hop back, and so is no rate of diffusion. Neighbours lie within 0.45 Å of the sum of the two covalent radii. Charges and volumes are Bader's, and are null where the program warned of unstable basins at or beside the guest, and for Be, whose charges proved erratic. Moments are Hirshfeld's, and in a host that is otherwise no magnet a small one on the cell alone may be an artefact. atoms_near lists those within 3.6 Å of the guest, by their x, y and z from it in Å. band is at the one k-point, and gives each image's distance of the guest from its start in Å, and its energy in eV. Of the other bands, an unfinished one was usually stopped as too high, so its top is no saddle, and one to no well ends under 0.05 eV below its top. band's_warnings are the program's own codes. estimated_change_at_a_relaxed_volume_eV comes from the pressures and the bulk modulus, and isn't included in any value.", "lab_check": "This sort of host hasn't been checked. In metallic glasses, changes between guests in the main method's mean activation over the host's own atom missed those in measured activation energies of diffusion by 105% of their size.", "known_errors": "Sites differ, and one guest's barriers in one host scatter by a median 60% of their mean. A missed path leaves a barrier too high. Twice as many bowed paths from another seed moved 48 barriers by a mean of 0.000 eV (0.0% of their mean size). Going from the one k-point to the mesh moved 1309 barriers of voids and vacancies by a mean of 0.05 eV (5% of their mean size), and a 3×3×3 mesh then moved 16 voids' barriers by a mean of 0.02 eV (1% of their mean size). VASP's r²SCAN, on the same structures, differed from 23 barriers by a mean of 0.005 eV (0.5% of their mean size). The test of a top's order left 13 voids' barriers unchanged, 12 of them in metallic glasses. Three more, in trial cells of nitrides, gave no comparison, as the repeat found a lower start. No larger cell was tried.", "the_host": {"cells": "2 periodic cells with no surface, chosen from four or five for a low energy and no strong Bragg peak, though so small a cell can be partly ordered or demixed. Learned potentials quenched them from the melt (PET-MAD-S 1.6 at about 700 and 2000 K/ps), with springs to keep hot anions from pairing. The learned PET-MAD-S 1.6 annealed each briefly and kept whichever of 340 or more local disturbances, swaps of unlike atoms among them, lowered it, and r²SCAN relaxed it to about zero stress. Such a glass can still settle further, and a deposited film can be more porous, less pure or crystalline.", "atoms_in_a_cell": {"N": 60, "Ti": 60}, "in_r²SCAN_without_spin": {"density_g_cm3": 4.77, "one_cell's_rough_bulk_modulus_GPa": 200, "states_at_the_Fermi_level_per_eV_and_atom": 0.4, "mean_Bader_charges_e": {"N": -1.73, "Ti": 1.73}}}, "over_the_hops": {"on_Ti_sites": {"substitution_energy_eV": {"count": 4, "mean": {"r²SCAN": 4.19, "PBEsol": 4.37, "RPBE": 3.88}, "r²SCAN's_range": [3.43, 5.25], "r²SCAN's_standard_error": 0.38, "methods'_agreement_beyond_0.05_eV": {"on_each_member's_sign": {"agree": 4, "disagree": 0}, "on_each_pair's_order": {"agree": 5, "disagree": 1}}}, "activation_over_the_host's_own_atom_eV": {"count": 2, "mean": {"PBEsol": -1.54, "RPBE": -1.21}, "r²SCAN's_range": [-1.28], "r²SCAN's_standard_error": 0.06, "methods'_agreement_beyond_0.05_eV": {"on_each_member's_sign": {"agree": 2, "disagree": 0}, "on_each_pair's_order": {"agree": 1, "disagree": 0}}}}}, "hops": [{"hop": 1, "cell": 1, "between_sites_of": "Ti", "no_barrier": "The guest hardly rests at its start, as its path rises by under 0.05 eV, on the band or in the single points.", "no_binding": "The guest's places with and without the vacancy are 1.4 Å apart, so the difference between two sites might count as binding.", "doubts": ["At the start, the guest lies over 1 Å from its place in the hop of the host's own atom."], "substitution_energy_eV": {"r²SCAN": 3.43, "PBEsol": 3.56, "RPBE": 3.14}, "barrier_of_the_host's_own_atom_eV": {"r²SCAN": 0.94, "PBEsol": 0.95, "RPBE": 0.81}, "in_r²SCAN": {"with_no_vacancy": {"distance_from_the_site_Å": 1.0, "neighbours": {"N": {"count": 2, "shortest_Å": 2.44, "mean_Å": 2.48}, "Ti": {"count": 8, "shortest_Å": 2.58, "mean_Å": 2.87}}, "charge_e": -0.6, "volume_Å³": 21.1, "moment_μB": 0.0}, "at_the_start": {"neighbours": {"N": {"count": 2, "shortest_Å": 2.0, "mean_Å": 2.03}, "Ti": {"count": 7, "shortest_Å": 2.68, "mean_Å": 3.09}}, "charge_e": 0.17, "volume_Å³": 21.4, "moment_μB": 0.0, "atoms_near": "N 1.25 -1.49 -0.48; N -0.58 1.81 0.77; Ti 2.43 0.15 -1.12; N -2.17 -1.08 1.22; Ti -1.76 0.66 1.98; N -2.10 0.04 -2.02; Ti 0.55 3.03 -0.25; Ti -2.10 2.07 -1.28; N 2.22 2.15 -0.96; Ti 0.18 -3.29 -0.23; N 3.16 0.33 0.96; Ti -1.15 -1.69 -2.62; Ti -3.27 -0.39 -0.43; N -3.06 1.41 0.44; Ti 2.76 -1.67 1.12; Ti 0.36 2.33 2.58; N 1.51 -1.59 2.75"}}}, {"hop": 2, "cell": 1, "between_sites_of": "Ti", "doubts": ["Some of these results are doubtful; see the notes after them."], "substitution_energy_eV": {"r²SCAN": 4.01, "PBEsol": 4.36, "RPBE": 3.68}, "activation_over_the_host's_own_atom_eV": {"r²SCAN": -1.28, "PBEsol": -1.49, "RPBE": -1.09}, "barrier_of_the_host's_own_atom_eV": {"r²SCAN": 1.05, "PBEsol": 1.15, "RPBE": 0.8}, "vacancy's_formation_energy_with_no_guest_eV": {"r²SCAN": 2.95, "PBEsol": 3.41, "RPBE": 2.58}, "in_r²SCAN": {"with_no_vacancy": {"distance_from_the_site_Å": 0.6, "neighbours": {"N": {"count": 1, "shortest_Å": 2.23, "mean_Å": 2.23}, "Ti": {"count": 8, "shortest_Å": 2.63, "mean_Å": 2.97}}, "charge_e": -0.47, "volume_Å³": 21.6, "moment_μB": 0.0}, "at_the_start": {"neighbours": {"N": {"count": 1, "shortest_Å": 2.22, "mean_Å": 2.22}, "Ti": {"count": 7, "shortest_Å": 2.65, "mean_Å": 3.05}}, "charge_e": -0.4, "volume_Å³": 23.8, "moment_μB": 0.0}, "at_the_top": {"neighbours": {"N": {"count": 2, "shortest_Å": 2.09, "mean_Å": 2.13}, "Ti": {"count": 6, "shortest_Å": 2.7, "mean_Å": 3.05}}, "charge_e": -0.13, "volume_Å³": 24.1, "moment_μB": 0.0, "cell's_moment_μB": 0.3, "atoms_near": "N 1.16 0.45 -1.67; N -1.85 0.78 0.86; Ti -0.73 0.50 2.55; Ti 2.39 0.85 1.17; N -0.33 -2.32 -1.78; Ti 1.81 2.26 -1.13; Ti 0.30 -0.70 -3.03; N 0.56 -2.75 1.50; Ti 2.88 -0.48 -1.42; N 1.41 0.53 2.97; Ti -3.10 -0.61 1.10; N -2.35 -2.35 0.56; N 1.76 2.91 0.82; Ti 2.35 -2.55 0.64; N -0.49 2.61 2.42"}, "moving_most_across_the_top": "the guest", "at_the_end": {"neighbours": {"N": {"count": 2, "shortest_Å": 2.0, "mean_Å": 2.0}, "Ti": {"count": 7, "shortest_Å": 2.9, "mean_Å": 3.16}}, "charge_e": 0.12, "volume_Å³": 24.3, "moment_μB": 0.0}, "jump_Å": 1.24, "neighbours_left_behind": 4, "other_atoms_that_moved_over_1_Å": [], "band": [[0.0, 0.0], [0.1, 0.02], [0.3, 0.12], [0.5, 0.18], [0.8, 0.05], [1.1, -0.14], [1.2, -0.2]], "other_bands'_tops_eV": ["0.18"], "moved_with_spin": false, "rise_in_the_cell's_pressure_from_start_to_top_GPa": -0.27, "estimated_change_at_a_relaxed_volume_eV": {"barrier": 0.02}}, "notes_on_the_results": {"doubts": ["At the end, the guest lies over 1 Å from its place in the hop of the host's own atom."]}}, {"hop": 3, "cell": 2, "between_sites_of": "Ti", "doubts": ["Some of these results are doubtful; see the notes after them."], "substitution_energy_eV": {"r²SCAN": 5.25, "PBEsol": 5.36, "RPBE": 4.88}, "barrier_of_the_host's_own_atom_eV": {"r²SCAN": 2.2, "PBEsol": 2.25, "RPBE": 1.92}, "vacancy's_formation_energy_with_no_guest_eV": {"r²SCAN": 2.98, "PBEsol": 3.53, "RPBE": 2.64}, "in_r²SCAN": {"with_no_vacancy": {"distance_from_the_site_Å": 0.5, "neighbours": {"N": {"count": 3, "shortest_Å": 2.0, "mean_Å": 2.17}, "Ti": {"count": 8, "shortest_Å": 2.68, "mean_Å": 2.93}}, "charge_e": 0.08, "volume_Å³": 18.0, "moment_μB": 0.0}, "at_the_start": {"neighbours": {"N": {"count": 3, "shortest_Å": 2.07, "mean_Å": 2.17}, "Ti": {"count": 8, "shortest_Å": 2.68, "mean_Å": 3.06}}, "charge_e": 0.25, "volume_Å³": 18.5, "moment_μB": 0.0, "cell's_moment_μB": 0.3, "atoms_near": "N 0.09 -1.95 0.68; N 1.20 1.45 -0.91; N -1.12 1.39 1.52; N -1.05 0.43 -2.37; N -2.47 -1.02 -0.03; Ti 1.89 -1.42 1.26; Ti 2.19 1.44 0.94; Ti 0.75 -2.61 -1.13; Ti 2.49 0.09 -1.76; Ti -0.65 3.05 0.68; Ti -0.40 2.38 -2.16; Ti 0.18 1.37 2.98; N -1.04 -2.42 -2.02; Ti -1.80 -2.77 0.45; N 2.13 0.31 2.58; N 3.37 -0.37 -0.08; Ti -0.34 -1.04 -3.24; N 1.57 -1.42 -2.79; N 1.03 2.90 1.84"}, "at_the_top": {"neighbours": {"N": {"count": 3, "shortest_Å": 2.07, "mean_Å": 2.17}, "Ti": {"count": 9, "shortest_Å": 2.69, "mean_Å": 3.09}}, "charge_e": 0.25, "volume_Å³": 18.6, "moment_μB": 0.0}, "moving_most_across_the_top": "Ti, 3.2 Å from the guest", "at_the_end": {"neighbours": {"N": {"count": 2, "shortest_Å": 2.0, "mean_Å": 2.02}, "Ti": {"count": 6, "shortest_Å": 2.74, "mean_Å": 3.04}}, "charge_e": 0.16, "volume_Å³": 22.5, "moment_μB": 0.0, "cell's_moment_μB": 0.5}, "jump_Å": 1.03, "neighbours_left_behind": 4, "other_atoms_that_moved_over_1_Å": ["Ti 1.2", "N 1.2", "Ti 1.2"], "band": [[0.0, 0.0], [0.0, 0.07], [0.1, -0.07], [0.3, -0.51], [0.3, -0.81], [0.8, -1.24], [1.0, -1.32], [1.0, -1.5]], "moved_with_spin": false, "rise_in_the_cell's_pressure_from_start_to_top_GPa": 0.38, "estimated_change_at_a_relaxed_volume_eV": {"barrier": -0.02}}, "notes_on_the_results": {"doubts": ["The motion across the top is chiefly that of other atoms, so the barrier of the hopping atom's own step may differ.", "At the end, the guest lies over 1 Å from its place in the hop of the host's own atom."]}}, {"hop": 4, "cell": 2, "between_sites_of": "Ti", "no_binding": "The guest's places with and without the vacancy are 1.0 Å apart, so the difference between two sites might count as binding.", "substitution_energy_eV": {"r²SCAN": 4.08, "PBEsol": 4.18, "RPBE": 3.84}, "barrier_of_the_host's_own_atom_eV": {"r²SCAN": 1.16, "PBEsol": 1.21, "RPBE": 1.05}, "vacancy's_formation_energy_with_no_guest_eV": {"r²SCAN": 2.35, "PBEsol": 2.69, "RPBE": 1.91}, "host_settled_by_eV": {"r²SCAN": 0.24}, "in_r²SCAN": {"with_no_vacancy": {"distance_from_the_site_Å": 0.6, "neighbours": {"N": {"count": 2, "shortest_Å": 2.1, "mean_Å": 2.15}, "Ti": {"count": 8, "shortest_Å": 2.7, "mean_Å": 3.04}}, "charge_e": 0.03, "volume_Å³": 21.1, "moment_μB": 0.0}, "at_the_start": {"neighbours": {"N": {"count": 3, "shortest_Å": 2.04, "mean_Å": 2.16}, "Ti": {"count": 5, "shortest_Å": 2.67, "mean_Å": 2.82}}, "charge_e": 0.15, "volume_Å³": 20.8, "moment_μB": 0.0, "cell's_moment_μB": 1.0}, "at_the_top": {"neighbours": {"N": {"count": 3, "shortest_Å": 2.01, "mean_Å": 2.12}, "Ti": {"count": 7, "shortest_Å": 2.94, "mean_Å": 3.15}}, "charge_e": 0.21, "volume_Å³": 22.7, "moment_μB": 0.0, "cell's_moment_μB": 0.9}, "moving_most_across_the_top": "the guest", "at_the_end": {"neighbours": {"N": {"count": 3, "shortest_Å": 2.07, "mean_Å": 2.21}, "Ti": {"count": 7, "shortest_Å": 2.6, "mean_Å": 3.0}}, "charge_e": -0.08, "volume_Å³": 20.4, "moment_μB": 0.0}, "jump_Å": 2.32, "neighbours_left_behind": 4, "other_atoms_that_moved_over_1_Å": [], "band": [[0.0, 0.0], [0.0, 0.32], [0.4, 0.33], [1.1, 0.07], [0.8, 0.34], [1.2, -0.03], [1.2, -0.19], [-0.26], [1.9, -0.9], [2.3, -0.68]], "band's_warnings": ["neb_end_point"], "other_bands'_tops_eV": ["0.34"], "moved_with_spin": false, "rise_in_the_cell's_pressure_from_start_to_top_GPa": 0.1, "estimated_change_at_a_relaxed_volume_eV": {"barrier": 0.0}}}], "run_times": ["r²SCAN relaxations and elastic bands in our DFT code, for a hop into a vacancy, 4 runs (119 atoms): 20 to 43 s each on one H200.", "searches for lower electronic states, and single points in r²SCAN, PBEsol and RPBE, in our DFT code, 6 runs (119 to 120 atoms): 33 to 145 s each on one H200.", "a search for paths on the learned potential PET-MAD-S 1.6, 4 runs (119 atoms): 42 to 509 s each on 4 vCPUs (AMD EPYC).", "r²SCAN relaxations and elastic bands in our DFT code, for a hop into a vacancy, 4 runs (119 atoms): 487 to 1,992 s each on 16 vCPUs (AMD EPYC, AMD EPYC 9755, Intel Xeon).", "searches for lower electronic states, and single points in r²SCAN, PBEsol and RPBE, in our DFT code, 7 runs (119 to 120 atoms): 1,017 to 2,974 s each on 16 vCPUs (AMD EPYC, AMD EPYC 9R45, Intel Xeon, Intel Xeon 6975P-C).", "r²SCAN relaxations in our DFT code, of a guest on the host's site, 4 runs (120 atoms): 112 to 256 s each on 8 vCPUs (AMD EPYC).", "searches for lower electronic states, and single points in r²SCAN, PBEsol and RPBE, in our DFT code, 2 runs (119 atoms): 140 to 154 s each on one H100.", "r²SCAN relaxation of an element's crystal in our DFT code, 2 runs (1 to 2 atoms): 7 to 12 s each on 8 vCPUs (AMD EPYC).", "PBEsol relaxation of an element's crystal in our DFT code, 2 runs (1 to 2 atoms): 7 to 8 s each on 8 vCPUs (AMD EPYC).", "RPBE relaxation of an element's crystal in our DFT code, 2 runs (1 to 2 atoms): 7 to 8 s each on 8 vCPUs (AMD EPYC)."]}